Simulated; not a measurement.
{"formula": "Rb2KInF6", "space_group": "P2_1/c", "property": "spin–orbit splittings at the band edges", "method": {"name": "r²SCAN with spin–orbit coupling", "program": "dft", "known_error": "In our tests on 11 semiconductors with no atom heavier than tellurium, r²SCAN's split-off energies were typically 5% under the measured ones (in Carrier and Wei, arXiv:cond-mat/0403409), while its gaps are usually too narrow, and its spin splittings have had only one test against measurement (Sakano et al., arXiv:1205.3005)."}, "notes": ["The bands, and so the gap, were made self-consistent with spin–orbit coupling, with no atom moved.", "The crystal has an inversion, which with time reversal keeps every level twofold, so no band's spins are split.", "Coordinates of k are in the reciprocal axes of the conventional cell.", "The remaining notes are on the crystal's structure and ground state.", "The gap of a halide in r²SCAN is typically 25 to 35% too narrow, by our tests."], "structure": {"cell": {"a": 6.389, "b": 6.48, "c": 11.075, "beta": 125.08}, "sites": [["Rb", "4e", 0.259, 0.0378, 0.75], ["K", "2a", 0, 0, 0], ["In", "2d", 0.5, 0, 0.5], ["F", "4e", 0.2035, 0.0247, 0.2772], ["F", "4e", 0.2754, 0.6875, 0.0354], ["F", "4e", 0.3599, 0.2404, 0.0432]], "relaxed_in": "r²SCAN", "starting_structure": "a measured one from the Crystallography Open Database"}, "values": {"r²SCAN_gap_without_the_coupling_eV": 6.37, "r²SCAN_gap_with_the_coupling_eV": 6.37, "valence_top_at": "zone-boundary point k = (0.5, 0, 0)", "conduction_bottom_at": "Γ", "valence_spin_splitting_meV": 0, "valence_spin_splitting_coefficient_α_eV_Å": 0, "conduction_spin_splitting_meV": 0, "conduction_spin_splitting_coefficient_α_eV_Å": 0}, "ground_state": {"method": "r²SCAN", "program": "dft", "energy_above_hull_meV_per_atom": 0, "magnetic_order": "none"}, "notes_on_the_results": {"notes": ["Without the coupling, neither edge is a threefold level that lies clear of the other bands, so no split-off energy is given."]}, "run_times": {"this_property": ["r²SCAN+SOC single point with band energies (20 atoms, 24 k-points, with a search for the band edges over many further k-points): 20 s on 16 vCPUs (AMD EPYC)."]}}